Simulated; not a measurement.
{"material": "amorphous Ge₂₀As₇Te₄₄Se₂₉", "family": "selector and phase-change alloys", "design": {"base": "Te", "second": "Ge", "second_percent": 20, "third": "Se", "third_percent": 29, "fourth": "As", "fourth_percent": 7}, "nominal_atomic_percent": {"As": 7.0, "Ge": 20.0, "Se": 29.0, "Te": 44.0}, "method": "One cell of this glass, which learned potentials quenched from the melt and DFT then relaxed. One cell's values scatter about the glass's. The melts were cooled under a load, which was chosen to bring six trial glasses near their measured densities. So fast a quench leaves more disorder than a real glass has, and the composition may really crystallise or unmix. VASP then calculated the cells in r²SCAN+rVV10 at one k-point, without spin. A cell counts as relaxed if no force is over 0.15 eV/Å. A learned potential proposes how the ions follow a strain or a field, and directions in which it slides are pinned. That can leave one cell's modulus a fifth too high. The moduli are Voigt's averages, an upper bound. Neighbours are counted within 0.4 Å of the sum of their covalent radii but not across four-membered rings, and their means are over the atoms. The mean bond length averages each kind of bond's median. The formation energy is from the elements' crystals and molecules, whose runs had their own cutoff and k-meshes, with no correction. The electrons' responses are plain r²SCAN's. The spectrum is of independent electrons on a finer mesh, with the empty bands raised by HSE06's shift. Tauc's line is fitted where α is 100,000 to 400,000 per cm. The index is at 1550 nm, from that spectrum alone. The index leaves out the defects' absorption, below the Tauc gap or under 0.25 eV in r²SCAN. A nearly gapless cell's index can be a fifth from the others'.", "check_against_measurements": {"summary": "Against measurements on chalcogenide films and glasses, this method's mean error, and its root-mean-square error in a change, were: density 3% low and 4% (32 cases, and 1 with no value); Young's modulus 14% low and 20% (32 cases); index 7% high and 11% (18 cases); dielectric constant κ 4% high and 24% (8 cases, and 2 with no value); Tauc gap 22% low and 29% (27 cases). Over amorphous materials of all sorts, they were 1% high and 2% for 50 bond lengths, and 1% high and 13% for 53 coordination numbers. Between like materials the Tauc gap did no better than predicting no change. There were too few cases to judge dielectric constant κ. No formation energy or thermal conductivity was compared.", "properties": {"density": {"bar": "met", "least_change_taken_as_resolved": "10%"}, "Young's modulus": {"bar": "missed, with an error in a change of 20%, against a bar of 13% and 44% for predicting no change", "least_change_taken_as_resolved": "22%"}, "refractive index": {"bar": "missed, with an error in a change of 11%, against a bar of 3.5% and 22% for predicting no change", "least_change_taken_as_resolved": "13%"}, "mean bond length": {"bar": "missed, with an error in a change of 2.7% among films, against a bar of 2% and 22% for predicting no change", "least_change_taken_as_resolved": "4%"}, "mean coordination number": {"bar": "missed, with an error in a change of 13% (15% among films), against a bar of 10% and 69% for predicting no change", "least_change_taken_as_resolved": "17%"}}, "failed": {"Tauc gap, between like materials": "an error in a change of 29%, against a bar of 9% and 24% for predicting no change"}}, "atoms_in_the_cell": {"As": 8, "Ge": 20, "Se": 29, "Te": 44}, "density_g_per_cm3": 5.015, "youngs_modulus_gpa": 17.753, "mean_coordination": 2.455, "mean_bond_length_angstrom": 2.544, "formation_energy_ev_per_atom": -0.038, "bulk_modulus_gpa": 14.875, "shear_modulus_gpa": 6.823, "failures": [], "structure_from_the_learned_potential": {"cubic_cell_side_angstrom": 14.875, "positions_angstrom": {"As": [[3.329, 2.958, 9.219], [14.236, 0.802, 6.012], [1.135, 10.806, 8.768], [0.183, 0.114, 12.641], [5.382, 2.666, 0.242], [5.477, 0.641, 7.519], [3.997, 2.802, 13.049], [4.645, 1.695, 5.456]], "Ge": [[2.213, 6.068, 1.937], [8.414, 6.513, 9.026], [10.656, 3.477, 3.442], [8.139, 9.104, 4.933], [1.147, 9.597, 3.277], [6.678, 12.292, 7.897], [2.732, 5.354, 9.77], [10.272, 5.09, 10.156], [4.427, 9.64, 12.685], [8.772, 14.124, 10.068], [7.304, 8.485, 12.219], [10.822, 2.099, 9.973], [0.448, 7.375, 8.757], [1.688, 11.065, 12.502], [14.031, 8.935, 5.774], [11.88, 14.135, 12.121], [7.456, 10.789, 2.339], [4.309, 4.854, 2.223], [14.082, 3.987, 3.906], [6.04, 5.003, 11.12]], "Se": [[8.888, 1.284, 8.841], [11.725, 3.815, 8.691], [13.922, 3.127, 6.137], [7.018, 14.088, 6.359], [0.42, 5.645, 10.377], [7.816, 6.156, 12.234], [8.612, 11.36, 4.374], [8.756, 4.764, 2.796], [12.41, 0.323, 10.048], [10.102, 3.337, 11.851], [6.054, 8.849, 14.244], [11.751, 6.656, 11.266], [3.718, 11.722, 13.596], [13.029, 0.281, 13.92], [9.383, 9.652, 12.268], [14.554, 9.309, 9.938], [1.444, 9.675, 5.663], [12.136, 5.301, 3.747], [1.88, 12.324, 10.489], [6.167, 2.769, 11.981], [10.264, 12.581, 8.999], [2.276, 8.756, 12.266], [13.761, 6.889, 7.023], [14.218, 2.389, 2.227], [3.947, 5.906, 11.781], [5.774, 5.047, 0.355], [3.825, 2.544, 2.108], [6.449, 4.944, 8.831], [5.723, 9.363, 10.691]], "Te": [[2.667, 13.451, 5.039], [2.914, 7.228, 7.958], [9.071, 5.765, 6.479], [12.623, 11.657, 11.72], [11.819, 14.758, 5.157], [10.449, 8.013, 1.003], [12.022, 11.066, 2.101], [13.453, 5.151, 0.136], [1.829, 0.131, 14.688], [0.262, 2.644, 11.924], [12.416, 10.748, 6.807], [8.679, 10.674, 8.146], [10.159, 2.01, 5.562], [7.441, 0.418, 2.898], [9.668, 5.405, 0.51], [1.238, 5.393, 14.493], [14.252, 12.523, 7.771], [10.405, 13.187, 1.18], [3.288, 13.96, 7.652], [5.546, 14.05, 1.263], [3.16, 8.49, 2.081], [6.639, 3.453, 5.286], [6.316, 13.322, 10.247], [7.249, 8.214, 2.629], [4.733, 10.853, 7.029], [2.778, 3.064, 6.651], [13.872, 13.045, 2.951], [1.326, 11.866, 2.001], [6.453, 8.603, 6.913], [5.061, 11.769, 2.662], [8.62, 1.601, 0.685], [5.261, 5.671, 4.522], [10.38, 8.008, 5.637], [10.713, 8.726, 10.283], [1.212, 5.586, 4.261], [0.939, 1.906, 9.386], [1.02, 0.627, 3.923], [9.352, 14.431, 12.571], [3.847, 0.204, 12.809], [13.644, 8.493, 3.19], [8.514, 11.578, 0.095], [11.334, 1.885, 1.487], [12.994, 7.884, 14.69], [14.366, 11.479, 13.857]]}}, "structure_relaxed_by_dft": {"cubic_cell_side_angstrom": 14.883, "positions_angstrom": {"As": [[3.257, 2.921, 9.306], [14.231, 0.769, 5.989], [1.134, 10.849, 8.776], [0.233, 0.154, 12.672], [5.313, 2.554, 0.234], [5.5, 0.705, 7.598], [3.982, 2.746, 13.004], [4.675, 1.758, 5.516]], "Ge": [[2.248, 6.067, 1.905], [8.365, 6.389, 8.916], [10.63, 3.509, 3.423], [8.257, 9.08, 4.957], [1.153, 9.576, 3.287], [6.705, 12.336, 7.859], [2.724, 5.341, 9.841], [10.34, 5.133, 10.198], [4.4, 9.646, 12.669], [8.777, 14.218, 10.095], [7.298, 8.49, 12.307], [10.853, 2.139, 10.063], [0.421, 7.353, 8.766], [1.635, 11.086, 12.469], [14.059, 8.808, 5.747], [11.888, 14.105, 12.178], [7.429, 10.808, 2.385], [4.342, 4.868, 2.208], [14.063, 3.955, 3.838], [6.039, 5.02, 11.174]], "Se": [[8.864, 1.419, 8.957], [11.824, 3.834, 8.773], [13.881, 3.095, 6.075], [7.012, 14.167, 6.353], [0.428, 5.695, 10.467], [7.858, 6.18, 12.21], [8.603, 11.371, 4.414], [8.726, 4.756, 2.679], [12.396, 0.308, 10.108], [10.19, 3.412, 11.948], [5.953, 8.779, 14.273], [11.827, 6.821, 11.16], [3.667, 11.709, 13.598], [13.091, 0.161, 13.996], [9.383, 9.648, 12.379], [14.484, 9.349, 9.835], [1.45, 9.592, 5.676], [12.134, 5.322, 3.745], [1.566, 12.464, 10.529], [6.209, 2.791, 12.051], [10.286, 12.789, 8.897], [2.268, 8.807, 12.07], [13.789, 6.771, 7.009], [14.159, 2.326, 2.191], [3.956, 5.937, 11.839], [5.827, 4.925, 0.34], [3.824, 2.565, 2.172], [6.406, 4.824, 8.864], [5.791, 9.402, 10.73]], "Te": [[2.71, 13.493, 5.1], [2.881, 7.171, 7.973], [8.994, 5.674, 6.368], [12.57, 11.611, 11.761], [11.848, 14.761, 5.045], [10.452, 8.104, 1.075], [12.033, 11.119, 2.13], [13.426, 5.154, 0.16], [1.947, 0.025, 14.66], [0.21, 2.687, 11.987], [12.426, 10.585, 6.823], [8.789, 10.812, 8.117], [10.206, 2.02, 5.55], [7.498, 0.413, 2.968], [9.824, 5.473, 0.478], [1.221, 5.404, 14.5], [14.3, 12.458, 7.481], [10.403, 13.196, 1.146], [3.332, 14.007, 7.71], [5.621, 14.061, 1.284], [3.173, 8.511, 2.056], [6.694, 3.533, 5.23], [6.349, 13.341, 10.241], [7.462, 8.202, 2.599], [4.818, 10.799, 7.009], [2.855, 3.194, 6.719], [13.897, 13.141, 2.951], [1.283, 11.838, 2.002], [6.543, 8.599, 6.928], [5.037, 11.811, 2.713], [8.541, 1.604, 0.711], [5.185, 5.71, 4.55], [10.45, 7.975, 5.799], [10.474, 8.748, 10.241], [1.296, 5.398, 4.219], [0.808, 2.012, 9.408], [1.011, 0.604, 3.916], [9.358, 14.46, 12.627], [3.92, 0.135, 12.745], [13.687, 8.419, 3.152], [8.413, 11.623, 0.109], [11.267, 1.957, 1.399], [12.957, 7.884, 14.641], [14.322, 11.374, 13.871]]}}, "run_times": ["melt and quench on a learned NEP in LAMMPS, and an anneal on PET-MAD-S 1.6, 6 runs (99 to 101 atoms): 894 to 1,265 s each on 4 vCPUs (AMD EPYC).", "r²SCAN+rVV10 relaxation in VASP, 6 runs (99 to 101 atoms): 772 to 1,892 s each on 16 vCPUs (AMD EPYC, Intel Xeon).", "r²SCAN response to a field in VASP, 4 runs (99 to 101 atoms): 2,836 to 3,183 s each on 16 vCPUs (AMD EPYC).", "r²SCAN+rVV10 force constants in VASP, 4 runs (99 to 101 atoms): 518 to 872 s each on 16 vCPUs (AMD EPYC, Intel Xeon).", "r²SCAN+rVV10 elastic constants in VASP, 6 runs (99 to 101 atoms): 1,034 to 1,313 s each on 16 vCPUs (AMD EPYC, Intel Xeon).", "HSE06 levels in VASP, 4 runs (99 to 101 atoms): 154 to 253 s each on 16 vCPUs (AMD EPYC, Intel Xeon).", "r²SCAN optical spectrum in VASP, 4 runs (99 to 101 atoms): 630 to 1,113 s each on 16 vCPUs (AMD EPYC)."]}